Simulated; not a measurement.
{"formula": "SrIn3", "space_group": "P6_3/mmc", "property": "Raman spectrum", "method": {"name": "harmonic modes at Γ, from force constants by perturbation theory in r²SCAN", "program": "The DFT code, with our own scripts for the modes and their symmetries", "known_error": "In our tests on 8 metals, half of 23 measured Raman lines were met within 2.1%, but three were 13 to 15% off."}, "notes": ["The lines' areas aren't calculated.", "The k-points can move a metal's low modes far: in our tests a denser mesh raised one by half in one metal, and made a large imaginary one real in another.", "The remaining notes are on the crystal's structure and ground state.", "A real form can lie above another if it is made at high pressure or temperature. DFT can also misrank two forms, as r²SCAN puts rutile above anatase, and hcp Co above bcc."], "caution": "Some of these results are doubtful; see the notes after them.", "structure": {"cell": {"a": 7.264, "c": 5.065}, "sites": [["Sr", "2c", "1/3", "2/3", 0.25], ["In", "6h", 0.8518, 0.7036, 0.25]], "relaxed_in": "r²SCAN", "starting_structure": "a calculated one from the Materials Project"}, "values": {"lines_allowed_by_symmetry": 5, "strongest_line_cm-1": null, "strongest_line_percent_of_area": null, "strongest_line_efficiency_1e-9_per_cm_per_sr": null, "total_efficiency_1e-9_per_cm_per_sr": null, "lines": [{"frequency_cm-1": 44, "symmetry": "E2g", "kinetic_energy_and_motion": "In 80%, Sr 20%"}, {"frequency_cm-1": 69, "symmetry": "E2g", "kinetic_energy_and_motion": "In 92%"}, {"frequency_cm-1": 69, "symmetry": "E1g", "kinetic_energy_and_motion": "In 100%"}, {"frequency_cm-1": 100, "symmetry": "A1g", "kinetic_energy_and_motion": "In 100%"}, {"frequency_cm-1": 115, "symmetry": "E2g", "kinetic_energy_and_motion": "Sr 72%, In 28%"}], "optical_modes_by_where_symmetry_allows_them": {"Raman": "A1g + E1g + 3E2g", "infrared": "A2u + 2E1u", "neither Raman nor infrared": "A2g + 2B1g + B1u + B2u + E2u"}}, "ground_state": {"method": "r²SCAN", "program": "dft", "energy_above_hull_meV_per_atom": 57, "magnetic_order": "none"}, "notes_on_the_results": {"notes": ["In r²SCAN the crystal has no gap, so any laser would be in resonance.", "A separate calculation of its harmonic spectrum, by frozen waves, found no imaginary mode at its own wavevectors.", "The remaining notes are on the crystal's structure and ground state.", "Another structure of this formula, one from Alexandria in space group Cmcm, lies 19 meV per atom below the crystal."]}, "run_times": {"this_property": ["r²SCAN DFPT Γ-point phonons with their ground state (8 atoms, 490 k-points): 4.9 min on 16 vCPUs (AMD EPYC)."]}}